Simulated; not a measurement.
{"material": "amorphous Si₆₄Ca₃₆ oxynitride with 44% N", "family": "silicate glasses and oxynitrides", "design": {"base": "Si", "second": "Ca", "second_percent": 36, "third": null, "third_percent": 0, "fourth": null, "fourth_percent": 0, "nitrogen": 44}, "nominal_atomic_percent": {"Ca": 15.36, "N": 25.23, "O": 32.11, "Si": 27.3}, "method": "One cell of this glass, which learned potentials quenched from the melt and DFT then relaxed. One cell's values scatter about the glass's. Springs kept the hot anions from pairing. So fast a quench leaves more disorder than a real glass has, and the composition may really crystallise or unmix. VASP then calculated the cells in r²SCAN+rVV10 at one k-point, without spin. A cell counts as relaxed if no force is over 0.15 eV/Å. A learned potential proposes how the ions follow a strain or a field, and directions in which it slides are pinned. That can leave one cell's modulus a fifth too high. The moduli are Voigt's averages, an upper bound. Neighbours are counted within 1.32 times the cation's usual distance to its three nearest anions, and their means are over the cations. The mean bond length averages each kind of bond's median. The formation energy is from the elements' crystals and molecules, whose runs had their own cutoff and k-meshes, with no correction. The electrons' responses are plain r²SCAN's. The spectrum is of independent electrons on a finer mesh, with the empty bands raised by HSE06's shift. Tauc's line is fitted where α is 30,000 to 200,000 per cm, and no gap is given where it ends well below the cells' lowest transitions. The index is at 633 nm, from ε∞ in a finite field, with that spectrum's dispersion.", "check_against_measurements": {"summary": "Against measurements on dense films and bulk glasses of oxides and oxynitrides, this method's mean error, and its root-mean-square error in a change, were: density 1% low and 5% (45 cases); Young's modulus 18% low and 21% (29 cases); index 1% high and 3% (34 cases); dielectric constant κ 3% low and 37% (76 cases); Tauc gap 13% low and 23% (31 cases, and 1 with no value). Over amorphous materials of all sorts, they were 1% high and 2% for 50 bond lengths, and 1% high and 13% for 53 coordination numbers. No formation energy or thermal conductivity was compared.", "properties": {"density": {"bar": "met", "least_change_taken_as_resolved": "12%"}, "Young's modulus": {"bar": "missed, with an error in a change of 21% (23% among films), against a bar of 11% and 64% for predicting no change", "least_change_taken_as_resolved": "26%"}, "refractive index": {"bar": "missed, with an error in a change of 4.1% among films, against a bar of 3.5% and 19% for predicting no change", "least_change_taken_as_resolved": "7%"}, "dielectric constant κ": {"bar": "missed, with an error in a change of 37% (45% among films), against a bar of 15% and 90% for predicting no change", "least_change_taken_as_resolved": "45%"}, "Tauc gap": {"bar": "missed, with an error in a change of 23%, against a bar of 9% and 39% for predicting no change", "least_change_taken_as_resolved": "26%"}, "mean bond length": {"bar": "missed, with an error in a change of 2.7% among films, against a bar of 2% and 22% for predicting no change", "least_change_taken_as_resolved": "4%"}, "mean coordination number": {"bar": "missed, with an error in a change of 13% (15% among films), against a bar of 10% and 69% for predicting no change", "least_change_taken_as_resolved": "17%"}}}, "atoms_in_the_cell": {"Ca": 16, "N": 26, "O": 33, "Si": 28}, "density_g_per_cm3": 2.867, "youngs_modulus_gpa": 106.776, "mean_coordination": 4.705, "mean_bond_length_angstrom": 2.034, "formation_energy_ev_per_atom": -2.302, "static_dielectric_constant": 10.768, "refractive_index": 1.808, "tauc_gap_ev": 4.856, "bulk_modulus_gpa": 94.304, "shear_modulus_gpa": 40.714, "electronic_dielectric_constant": 3.188, "hse06_gap_between_levels_at_gamma_ev": 4.228, "failures": [], "structure_from_the_learned_potential": {"cubic_cell_side_angstrom": 11.035, "positions_angstrom": {"Ca": [[10.698, 6.176, 4.36], [6.307, 5.241, 0.466], [3.538, 7.073, 9.809], [4.756, 0.578, 10.844], [7.102, 10.516, 2.399], [5.013, 3.669, 8.782], [4.04, 6.629, 6.005], [8.708, 0.346, 5.311], [8.026, 10.29, 8.82], [7.103, 4.701, 3.969], [2.235, 9.789, 1.977], [3.02, 3.821, 2.781], [1.617, 10.61, 5.467], [1.452, 9.921, 9.396], [0.161, 1.814, 7.805], [9.757, 4.599, 1.007]], "N": [[7.716, 7.228, 6.697], [10.702, 4.146, 5.616], [10.043, 10.014, 10.922], [9.582, 1.766, 1.063], [5.0, 10.197, 6.646], [9.701, 8.74, 5.147], [1.162, 7.555, 9.369], [0.45, 1.177, 10.043], [5.724, 10.922, 8.971], [8.241, 2.845, 5.195], [10.413, 10.979, 6.79], [1.969, 3.0, 0.708], [0.997, 8.697, 6.823], [9.218, 8.443, 2.278], [8.027, 3.745, 10.542], [4.6, 1.945, 7.355], [1.533, 7.681, 1.001], [7.209, 9.465, 4.836], [2.979, 4.712, 9.464], [7.976, 6.133, 8.907], [6.383, 7.878, 2.354], [7.066, 3.751, 7.77], [6.854, 1.548, 1.137], [10.527, 6.321, 7.36], [8.185, 6.738, 4.173], [7.221, 0.991, 6.935]], "O": [[4.414, 1.739, 2.264], [0.796, 0.801, 1.821], [2.188, 6.255, 7.274], [5.09, 6.05, 4.123], [8.638, 1.129, 9.942], [9.504, 4.353, 3.252], [5.446, 7.216, 10.909], [3.078, 5.419, 1.005], [9.604, 3.907, 8.25], [5.373, 9.799, 0.914], [3.84, 2.379, 4.688], [10.505, 2.033, 3.823], [9.565, 10.864, 3.114], [9.503, 8.616, 7.966], [5.481, 0.172, 4.129], [3.661, 7.587, 2.465], [6.23, 8.401, 8.493], [1.754, 5.804, 3.209], [8.058, 5.97, 1.581], [7.678, 8.746, 0.142], [5.764, 3.956, 2.326], [4.683, 8.557, 4.567], [0.696, 5.313, 10.95], [0.925, 4.041, 7.933], [2.931, 0.053, 3.717], [5.223, 6.109, 7.862], [2.593, 0.202, 0.141], [2.013, 1.604, 6.475], [3.262, 4.061, 6.712], [9.998, 7.267, 11.022], [3.605, 9.048, 8.788], [5.007, 3.073, 11.025], [0.676, 9.358, 3.538]], "Si": [[7.513, 2.605, 6.679], [3.396, 2.397, 6.344], [9.732, 3.356, 4.513], [6.12, 8.4, 0.696], [8.144, 4.338, 8.926], [0.584, 7.013, 10.821], [5.034, 9.542, 8.283], [10.618, 4.626, 7.178], [5.638, 0.661, 7.447], [8.098, 2.15, 0.156], [0.937, 7.306, 7.744], [9.314, 8.676, 0.532], [1.504, 1.422, 0.345], [10.366, 1.168, 2.45], [7.998, 7.212, 2.603], [2.366, 4.732, 7.929], [5.038, 7.46, 3.346], [2.391, 6.641, 1.974], [8.065, 8.054, 5.219], [10.451, 9.333, 6.685], [10.127, 9.285, 3.516], [5.62, 9.829, 5.124], [5.602, 2.629, 1.438], [6.627, 6.873, 7.995], [9.032, 7.023, 7.798], [10.057, 0.638, 10.739], [2.173, 4.448, 10.944], [4.147, 1.048, 3.732]]}}, "structure_relaxed_by_dft": {"cubic_cell_side_angstrom": 11.034, "positions_angstrom": {"Ca": [[10.697, 6.171, 4.339], [6.294, 5.23, 0.467], [3.584, 7.068, 9.722], [4.741, 0.538, 10.835], [7.082, 10.494, 2.402], [5.015, 3.632, 8.804], [4.009, 6.409, 5.915], [8.712, 0.374, 5.284], [8.045, 10.365, 8.699], [7.13, 4.697, 3.9], [2.208, 9.802, 1.987], [3.213, 3.899, 2.774], [1.637, 10.59, 5.483], [1.434, 9.928, 9.447], [0.148, 1.819, 7.82], [9.755, 4.602, 0.985]], "N": [[7.716, 7.228, 6.701], [10.67, 4.165, 5.628], [10.11, 10.011, 10.948], [9.582, 1.773, 1.069], [4.975, 10.212, 6.645], [9.704, 8.742, 5.158], [1.195, 7.554, 9.395], [0.468, 1.211, 10.065], [5.75, 10.951, 8.95], [8.208, 2.874, 5.165], [10.341, 10.986, 6.85], [2.005, 3.02, 0.751], [0.976, 8.72, 6.868], [9.247, 8.416, 2.282], [8.003, 3.723, 10.532], [4.614, 1.973, 7.312], [1.473, 7.688, 1.062], [7.213, 9.48, 4.845], [2.988, 4.696, 9.467], [7.947, 6.123, 8.906], [6.394, 7.88, 2.341], [7.049, 3.758, 7.756], [6.86, 1.511, 1.13], [10.52, 6.327, 7.405], [8.175, 6.74, 4.18], [7.221, 1.004, 6.903]], "O": [[4.417, 1.702, 2.251], [0.794, 0.826, 1.843], [2.186, 6.264, 7.292], [5.071, 5.993, 4.01], [8.658, 1.103, 9.949], [9.541, 4.356, 3.235], [5.466, 7.203, 10.884], [3.092, 5.462, 0.997], [9.59, 3.899, 8.259], [5.38, 9.79, 0.894], [3.84, 2.382, 4.668], [10.451, 2.008, 3.86], [9.55, 10.853, 3.092], [9.481, 8.618, 7.98], [5.473, 0.156, 4.13], [3.675, 7.646, 2.438], [6.201, 8.405, 8.477], [1.842, 5.835, 3.27], [8.04, 5.939, 1.603], [7.697, 8.749, 0.156], [5.742, 3.92, 2.309], [4.728, 8.486, 4.608], [0.7, 5.315, 10.959], [0.916, 4.038, 7.939], [2.93, 0.028, 3.737], [5.192, 6.118, 7.834], [2.587, 0.203, 0.174], [2.002, 1.609, 6.463], [3.236, 4.075, 6.685], [9.99, 7.261, 10.999], [3.604, 9.123, 8.872], [5.009, 3.033, 11.01], [0.675, 9.401, 3.569]], "Si": [[7.472, 2.626, 6.647], [3.384, 2.406, 6.318], [9.721, 3.367, 4.516], [6.134, 8.391, 0.679], [8.123, 4.33, 8.921], [0.587, 7.018, 10.839], [5.027, 9.57, 8.292], [10.603, 4.634, 7.194], [5.638, 0.675, 7.42], [8.098, 2.131, 0.152], [0.932, 7.317, 7.771], [9.336, 8.68, 0.533], [1.521, 1.451, 0.377], [10.354, 1.172, 2.461], [8.004, 7.206, 2.603], [2.355, 4.732, 7.939], [5.046, 7.459, 3.319], [2.403, 6.673, 1.988], [8.064, 8.059, 5.227], [10.43, 9.339, 6.707], [10.127, 9.281, 3.525], [5.613, 9.814, 5.139], [5.606, 2.581, 1.42], [6.61, 6.879, 7.98], [9.014, 7.023, 7.82], [10.082, 0.638, 10.757], [2.182, 4.457, 10.96], [4.139, 1.033, 3.724]]}}, "run_times": ["melt and quench on the learned potential PET-MAD-S 1.6 (with VASP's single points, to correct its pressure), 6 runs (96 to 103 atoms): 6,271 to 9,327 s each on 4 vCPUs (AMD EPYC).", "r²SCAN+rVV10 relaxation in VASP, 6 runs (96 to 103 atoms): 266 to 814 s each on 16 vCPUs (AMD EPYC, Intel Xeon).", "r²SCAN response to a field in VASP, 4 runs (101 to 103 atoms): 828 to 2,192 s each on 16 vCPUs (AMD EPYC, Intel Xeon).", "r²SCAN+rVV10 force constants in VASP, 4 runs (101 to 103 atoms): 607 to 811 s each on 16 vCPUs (AMD EPYC).", "r²SCAN+rVV10 elastic constants in VASP, 6 runs (96 to 103 atoms): 601 to 1,449 s each on 16 vCPUs (AMD EPYC, Intel Xeon).", "HSE06 levels in VASP, 4 runs (101 to 103 atoms): 180 to 328 s each on 16 vCPUs (AMD EPYC, Intel Xeon).", "r²SCAN optical spectrum in VASP, 4 runs (101 to 103 atoms): 601 to 1,071 s each on 16 vCPUs (AMD EPYC, Intel Xeon)."]}